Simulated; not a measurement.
{"formula": "PbI2", "space_group": "P3m1", "property": "orbital make-up of the electronic states", "method": {"name": "r²SCAN+rVV10, with Löwdin's projections of the states", "program": "our DFT code", "known_error": "In our tests on 61 crystals, our DFT code and VASP agreed within 0.05 eV on a centre and 1 point on a share nine times in ten, but another choice of orbitals often changes a share by 10 to 60% of itself, and typically moves a centre by 0.1 eV, or by 0.3 for an early metal's d and 0.7 for a metal's p."}, "notes": ["Our DFT code projects the states on free atoms' orbitals, made orthogonal by Löwdin's method, and our own script averages over energy, so counts and shares are approximate.", "A shell's centre is the mean energy of the middle 80% of its filled states, over all its element's atoms, and its marks are the means around their 10% and 90% points. Its count includes its share of the bonds, so a formally empty shell has one too.", "Energies are from the valence-band top, and states are counted down to −17 eV. A shell may have gaps between its marks, so its centre is a mean and needn't be a level. Weight in a distant band can pull a mark far out, and the centre too.", "The shares of the highest filled and the lowest empty state are means over any states that are degenerate with them. Those within 0.3 eV can differ, since a flatter band nearby can outweigh that state.", "The rest of the states lies in shells that aren't named, such as most elements' outer s, or in no orbital, as between the atoms.", "These states are calculated without spin–orbit coupling, which would split I 5p and Pb 6p.", "The remaining notes are on the crystal's structure and ground state.", "Without spin–orbit coupling, the gap in r²SCAN+rVV10 of a halide of Tl or Pb is typically about 10% too narrow.", "With spin–orbit coupling a gap in r²SCAN+rVV10 is usually too narrow, so it needn't be nearer the real one than the gap without."], "structure": {"cell": {"a": 4.561, "c": 35.275}, "sites": [["Pb", "1a", 0, 0, 0], ["Pb", "1a", 0, 0, 0.1998], ["Pb", "1a", 0, 0, 0.3997], ["Pb", "1a", 0, 0, 0.5995], ["Pb", "1b", "1/3", "2/3", 0.7997], ["I", "1a", 0, 0, 0.7464], ["I", "1b", "1/3", "2/3", 0.1465], ["I", "1b", "1/3", "2/3", 0.3463], ["I", "1b", "1/3", "2/3", 0.5462], ["I", "1b", "1/3", "2/3", 0.9467], ["I", "1c", "2/3", "1/3", 0.0533], ["I", "1c", "2/3", "1/3", 0.2532], ["I", "1c", "2/3", "1/3", 0.453], ["I", "1c", "2/3", "1/3", 0.6528], ["I", "1c", "2/3", "1/3", 0.8531]], "relaxed_in": "r²SCAN+rVV10", "starting_structure": "a calculated one from the Materials Project"}, "values": {"filled_shells": {"Pb 6s": {"electrons_per_atom": 2.0, "centre_eV": -6.91, "lower_mark_eV": -8.5, "upper_mark_eV": -1.4}, "Pb 6p": {"electrons_per_atom": 1.6, "centre_eV": null, "lower_mark_eV": null, "upper_mark_eV": -1.5}, "I 5p": {"electrons_per_atom": 5.3, "centre_eV": -1.56, "lower_mark_eV": -3.1, "upper_mark_eV": -0.5}}, "shares_within_0.3_eV_of_the_valence_band_top_percent": {"I 5p": 84, "Pb 6s": 14, "Pb 6p": 1, "the rest": 1}, "shares_within_0.3_eV_of_the_conduction_band_bottom_percent": {"Pb 6p": 78, "I 5p": 7, "the rest": 14}, "shares_of_the_highest_filled_state_percent": {"I 5p": 83, "Pb 6s": 15, "the rest": 2}, "shares_of_the_lowest_empty_state_percent": {"Pb 6p": 82, "I 5p": 2, "the rest": 16}}, "ground_state": {"method": "r²SCAN+rVV10", "program": "our DFT code", "energy_above_hull_meV_per_atom": 0, "magnetic_order": "none"}, "notes_on_the_results": {"notes": ["Part of Pb 6p lies far down, among the s bands, which pull its lower mark down to −11.2 eV, and can pull its centre too, which comes out at −3.20 eV, so neither is given as a value."]}, "run_times": {"this_property": ["Our DFT code, r²SCAN+rVV10 single point with density of states (15 atoms, 147 k-points, 588-point k-mesh for the density of states): 3.2 min on 16 vCPUs (Intel Xeon)."]}}